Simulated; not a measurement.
{"formula": "Sr2MgAs2", "space_group": "Cmc2_1", "property": "spin–orbit splittings at the band edges", "method": {"name": "r²SCAN with spin–orbit coupling", "program": "dft", "known_error": "In our tests on 11 semiconductors with no atom heavier than tellurium, r²SCAN's split-off energies were typically 5% under the measured ones (in Carrier and Wei, arXiv:cond-mat/0403409), while its gaps are usually too narrow, and its spin splittings have had only one test against measurement (Sakano et al., arXiv:1205.3005)."}, "notes": ["The bands, and so the gap, were made self-consistent with spin–orbit coupling, with no atom moved.", "Coordinates of k are in the reciprocal axes of the conventional cell.", "The remaining notes are on the crystal's structure and ground state.", "The gap in r²SCAN+rVV10 is typically 20 to 30% too narrow, by our tests."], "structure": {"cell": {"a": 4.438, "b": 16.758, "c": 7.66}, "sites": [["Sr", "4a", 0, 0.0366, 0], ["Sr", "4a", 0, 0.2037, 0.3339], ["Mg", "4a", 0, 0.405, 0.1493], ["As", "4a", 0, 0.1713, 0.7329], ["As", "4a", 0, 0.44, 0.7966]], "relaxed_in": "r²SCAN+rVV10", "starting_structure": "a calculated one, made by putting other elements into a structure from the Materials Project or the Crystallography Open Database and relaxing it with the learned potential PET-OMat"}, "values": {"r²SCAN_gap_without_the_coupling_eV": 1.59, "r²SCAN_gap_with_the_coupling_eV": 1.53, "valence_top_at": "near k = (0.01, 0.01, 0)", "conduction_bottom_at": "zone-boundary point k = (0, 1, 0)", "valence_split_off_energy_eV": 0.21, "valence_spin_splitting_meV": 17, "valence_spin_splitting_coefficient_α_eV_Å": 0.43, "conduction_spin_splitting_meV": 0, "conduction_spin_splitting_coefficient_α_eV_Å": "under 0.05"}, "ground_state": {"method": "r²SCAN+rVV10", "program": "dft", "energy_above_hull_meV_per_atom": 0, "magnetic_order": "none"}, "notes_on_the_results": {"notes": ["Without the coupling, the valence edge at Γ has three levels within 100 meV. With it, the second pair of levels there lies 83 meV lower than the first, and the third 261 meV lower. That fits one threefold level which the crystal field has split, with a split-off energy of 208 meV, though the levels' orbitals weren't examined.", "Without the coupling, the conduction edge isn't a threefold level that lies clear of the other bands, so it gets no split-off energy.", "Spins at the valence edge: the band's two branches lie 17 meV apart. The edge lies 0.020 Å⁻¹ from Γ, where time reversal makes them meet, and 2.0 meV higher than the band there. Near Γ they part by 2αk, with a linear coefficient α of 0.43 eV Å along [1 0 0], 0.07 along [0 1 0], and next to nothing at right angles to both. The spins keep mostly to one axis, along [0 1 0]. Their component along it makes up 98% of their squared length, with each direction of k weighted by its splitting squared. Rashba's pattern makes up 38% of the spins' squared length, with the same weights.", "Spins at the conduction edge: the band's two branches lie within 1 meV of each other. Near the zone-boundary point k = (0, 1, 0) they have no splitting that is linear in k, or one with a coefficient under 0.05 eV Å. The fit gives about 0.032, which is too small to be resolved here."]}, "run_times": {"this_property": ["r²SCAN single point, 2 runs (10 atoms): 8 s (45 k-points) and 20 s (160 k-points) on 4 vCPUs (AMD EPYC).", "r²SCAN single point with band energies, 2 runs (10 atoms, 45 k-points): 11 s (bands at 9 k-points) and 27 s (bands at 62 k-points) on 4 vCPUs (AMD EPYC).", "r²SCAN+SOC single point with band energies (10 atoms, 45 k-points, with a search for the band edges over many further k-points): 36 s on 16 vCPUs (AMD EPYC).", "Together these used 14 vCPU-minutes."]}}